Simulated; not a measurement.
{"series": "on hydroxylated rutile SnO₂(110), with 4.7 terminal OH and 4.7 bridging OH per nm²: first Sn(NMe₂)₄ binds at O–H and loses NMe₂ as HNMe₂; and in this step the radical R replaces the grafted group's NMe₂, which leaves as a radical", "what_changes": "the radical R", "about": "These values are gathered from the members' own records, and the series may have further members that aren't given here. A pair of members is compared in the methods that have both. The methods disagree on it if two put it in opposite orders, each by more than any stated margin, and it's otherwise too close to tell if one is within that margin. Signs are counted likewise. A percentage is null where the mean size is within the margin. Agreement between methods doesn't show that they're right.", "quantities": [{"quantity": "the reaction energy, in eV", "methods_and_checks": ["Plane-wave PAW DFT on slabs in the DFT code, with no zero-point terms. A learned potential proposed the structures, r²SCAN+rVV10 converged them, and any other method is a single point on those. This sort of step hasn't been checked against measurements. Where 17 of our saddles' energies from the gas were set against experiments, mostly for small molecules on silicon and metals, r²SCAN+rVV10 was off by 0.38 eV on average (70% of their mean size), and too low in 16. On the same structures the error was 0.30 eV (55%) in rev-vdW-DF2, 0.28 eV (51%) in RPBE. RPBE has no dispersion term, so can put a state that dispersion binds, as it does a large adsorbed molecule, far too high. The methods' agreement is therefore also counted without it."], "members": [{"member": "O", "note": "Its own record lists a doubt. It counts from a metastable form of the surface, which other members may not.", "r²SCAN+rVV10": -1.69, "HSE06-D3(BJ)": -1.29, "rev-vdW-DF2": -1.83, "RPBE": -2.21}, {"member": "OH", "note": "Its own record lists a doubt. It counts from a metastable form of the surface, which other members may not.", "r²SCAN+rVV10": -1.64, "HSE06-D3(BJ)": -1.56, "rev-vdW-DF2": -1.63, "RPBE": -2.01}], "agreement": {"margin": 0.03, "all methods but RPBE": {"on_each_member's_sign": {"agree": 2, "disagree": 0}, "on_each_pair's_order": {"agree": 0, "disagree": 1}}, "all methods": {"on_each_member's_sign": {"agree": 2, "disagree": 0}, "on_each_pair's_order": {"agree": 0, "disagree": 1}}, "HSE06-D3(BJ) against r²SCAN+rVV10": {"on_each_member's_sign": {"agree": 2, "disagree": 0}, "on_each_pair's_order": {"agree": 0, "disagree": 1}, "mean_difference": 0.24, "mean_absolute_difference_as_percent_of_the_mean_size": 14.4, "mean_absolute_difference_in_changes_between_members_as_percent_of_their_mean_size": 640.0}, "rev-vdW-DF2 against r²SCAN+rVV10": {"on_each_member's_sign": {"agree": 2, "disagree": 0}, "on_each_pair's_order": {"agree": 1, "disagree": 0}, "mean_difference": -0.065, "mean_absolute_difference_as_percent_of_the_mean_size": 4.5, "mean_absolute_difference_in_changes_between_members_as_percent_of_their_mean_size": 300.0}, "RPBE against r²SCAN+rVV10": {"on_each_member's_sign": {"agree": 2, "disagree": 0}, "on_each_pair's_order": {"agree": 1, "disagree": 0}, "mean_difference": -0.445, "mean_absolute_difference_as_percent_of_the_mean_size": 26.7, "mean_absolute_difference_in_changes_between_members_as_percent_of_their_mean_size": 300.0}}}]}